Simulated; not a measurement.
{"formula": "CsPa2Br8", "space_group": "P-1", "property": "Bader charges", "method": {"name": "r²SCAN+rVV10, with Bader's analysis of the density", "program": "our DFT code", "known_error": "In our tests on over 100 crystals, our DFT code's and VASP's mean charges of an element differed by 0.01 e in the median, and by about 0.3 e at most, in perchlorates, where our DFT code's match a calculation with all the electrons."}, "notes": ["A Bader charge is not an oxidation state: in a salt it's usually smaller, and in an alloy it also counts how the atoms share the space.", "Our own script averages the atoms' charges, and gives any maximum of the density on a bond between two like atoms of a non-metal or metalloid to those atoms.", "The values leave out spin–orbit coupling.", "The remaining notes are on the crystal's structure and ground state.", "Few compounds of Pa have been made, so a missing competing phase is likelier than usual.", "A partly filled 5f shell has several states in r²SCAN, and a calculation can end in one that is up to 0.1 eV per atom above the lowest, with another gap and another ranking of the magnetic orders. An order of the 5f electrons can distort a crystal far more here than it really does: in our tests it strained a cubic one by 3.5%.", "r²SCAN puts the filled 5f levels of protactinium too high and the empty ones too low, so the real gap may be much wider than r²SCAN's, as it was by 1.5 to 2 eV in our tests of three dioxides.", "With spin–orbit coupling a gap in r²SCAN+rVV10 is usually too narrow, so it needn't be nearer the real one than the gap without.", "r²SCAN+rVV10 can choose the wrong magnetic order, or give one to a crystal that really has none."], "caution": "The crystal's structure or ground state is in some doubt; see the notes after the results.", "values": {"mean_charges_e": {"Cs": 0.88, "Pa": 2.12, "Br": -0.64}, "mean_basin_volumes_Å3": {"Cs": 39.6, "Pa": 22.1, "Br": 39.7}}, "structure": {"cell": {"a": 7.511, "b": 7.525, "c": 9.131, "alpha": 69.79, "beta": 76.36, "gamma": 65.41}, "sites": [["Cs", "1a", 0, 0, 0], ["Pa", "2i", 0.2762, 0.2356, 0.4832], ["Br", "2i", 0.1387, 0.6801, 0.3826], ["Br", "2i", 0.1745, 0.2539, 0.206], ["Br", "2i", 0.3245, 0.8163, 0.6488], ["Br", "2i", 0.3468, 0.2596, 0.757]], "relaxed_in": "r²SCAN+rVV10", "starting_structure": "a calculated one from the Alexandria database"}, "ground_state": {"method": "r²SCAN+rVV10", "program": "our DFT code", "energy_above_hull_meV_per_atom": 98, "magnetic_order": "ferromagnetic", "kind_of_order_is_decided_in_this_method": false}, "notes_on_the_results": {"notes": ["The basins leave out 8% of the cell, where the density is under 0.001 electrons per bohr³.", "The remaining notes are on the crystal's structure and ground state.", "The crystal's relaxation began in space group C2/m with 11 atoms in the primitive cell, and didn't keep that symmetry.", "The ground state's moments on protactinium are the spins alone, without the orbital moments that spin–orbit coupling brings. The real moments on protactinium, and their order, may be quite different, or they may vanish.", "The magnetic order is undecided, since the lowest states are too close to rank with confidence.", "The gap depends on the order: in r²SCAN+rVV10 and on the same k-points, another state, with opposed spins and no net moment, has a gap that is 0.19 eV wider."]}, "run_times": {"this_property": ["Our DFT code, r²SCAN+rVV10 single point with Bader charges (22 atoms, 60 k-points, spin-polarised): 8.2 min on 16 vCPUs (Intel Xeon)."]}}